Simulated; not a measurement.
{"formula": "Ru", "space_group": "P6_3/mmc", "property": "dilute substitutional solute", "of": {"solute": "Sb"}, "method": {"name": "r²SCAN supercell, relaxed in a fixed cell and corrected for its strain", "program": "dft", "known_error": "In pure non-magnetic metals, plain r²SCAN missed 22 measured heats of solution by 0.13 eV on average and up to 0.5, 32 changes of volume by 0.6 Å³ and up to 3.8, with transition metals' the worst, and 18 bindings with a vacancy by 0.07 eV and up to 0.2, and all three heats at saturation were 0.3 to 0.7 eV too high."}, "notes": ["One atom of Sb took the place of one of Ru in a supercell of 48 atoms that repeats every 9.4 Å, and the atoms were relaxed in the fixed cell.", "No site between the atoms was calculated. Each relaxation kept its starting symmetry, so a lower form with less would have been missed. Zero-point motion and the entropy of vibrations are left out."], "values": {"replaces": "Ru", "heat_of_solution_from_its_element_eV": 0.91, "heat_of_solution_at_saturation_eV": 1.34, "change_of_volume_Å3_per_solute_atom": 6.0, "strongest_binding_with_a_neighbouring_vacancy_eV": 0.69}, "structure": {"cell": {"a": 2.704, "c": 4.261}, "sites": [["Ru", "2c", "1/3", "2/3", 0.25]], "relaxed_in": "r²SCAN", "starting_structure": "a measured one from the Crystallography Open Database"}, "ground_state": {"method": "r²SCAN", "program": "dft", "energy_above_hull_meV_per_atom": 0, "magnetic_order": "none"}, "notes_on_the_results": {"notes": ["Its heat of solution is 0.91 eV, counted from rhombohedral Sb (space group R-3m). At saturation the heat is 1.34 eV, with a chemical potential, counted from the element at 0 K, of −0.43 eV for Sb, in equilibrium with solid RuSb₂ from the Materials Project. The higher that is, the less dissolves.", "Relaxing moves the nearest atoms: 12 Ru by 0.06 Å outwards on average. By the cell's stress and the host's bulk modulus, each atom of Sb would swell the crystal by 6.0 Å³, or 45% of a mean atom's volume. For the fixed cell's strain, 0.04 eV has been taken off its energy there. No moment was put on the solute.", "Its binding energy with a vacancy of Ru at 2.64 Å is 0.69 eV, so they attract. There the Sb moves 0.17 Å towards the empty site. With other neighbours it is 0.67 eV for Ru at 2.70 Å. Each is counted from the solute and the vacancy in cells of their own, with every cell corrected for its strain."]}, "run_times": {"this_property": ["Choice of a supercell: 3 s on 16 vCPUs (AMD EPYC).", "r²SCAN single point, 3 runs (2 atoms, 5,184 k-points): 7 to 11 s each on 4 vCPUs (AMD EPYC), summing to 25 s.", "r²SCAN single point, 8 runs: from 53 s (47 atoms, 3×3×3 k-mesh, spin-polarised) to 4.5 min (47 atoms, 6×6×6 k-mesh) on 16 vCPUs (AMD EPYC), summing to 18 min.", "r²SCAN relaxation in a fixed cell, 8 runs (3×3×3 k-mesh): from 30 s (48 atoms, 4 steps) to 68 s (47 atoms, 5 steps) on 16 vCPUs (AMD EPYC), summing to 6.3 min.", "Together these used 6.5 vCPU-hours.", "Its runs, timed or not, include those on the perfect crystal, but not any shared ones behind its elements' energies and its competing phases."]}}